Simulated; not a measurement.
{"formula": "Cu2C3S3", "space_group": "P-1", "property": "electric field gradients and quadrupole couplings", "method": {"name": "r²SCAN", "program": "dft", "known_error": "In our tests on 74 crystals, 83 quadrupole couplings of various elements lay typically 10% from the measured ones, and within 25% four times in five, though small ones can be far off."}, "notes": ["The gradients are for atoms at rest. Vzz is the tensor's principal value of largest size. A coupling is the size of eQVzz/h, for the isotope's tabulated quadrupole moment Q (Stone, IAEA, INDC(NDS)-0833, 2021). A site's number counts its element's sites in the structure's order.", "The remaining notes are on the crystal's structure and ground state.", "r²SCAN puts Cu's and Ag's filled d levels too high, so such a compound's gap is typically 0.6 to 1.1 eV too narrow, and can close."], "caution": "Some of these results are doubtful; see the notes after them.", "structure": {"cell": {"a": 3.879, "b": 8.238, "c": 8.32, "alpha": 63.41, "beta": 83.71, "gamma": 83.51}, "sites": [["Cu", "1a", 0, 0, 0], ["Cu", "1f", 0.5, 0, 0.5], ["Cu", "2i", 0.2029, 0.6294, 0.476], ["C", "2i", 0.3063, 0.5927, 0.0901], ["C", "2i", 0.3807, 0.6832, 0.9039], ["C", "2i", 0.4291, 0.4109, 0.1848], ["S", "2i", 0.0438, 0.7063, 0.1982], ["S", "2i", 0.2357, 0.9118, 0.7845], ["S", "2i", 0.3566, 0.2993, 0.4208]], "relaxed_in": "r²SCAN", "starting_structure": "a calculated one from the Open Quantum Materials Database"}, "values": {"sites": {"Cu1": {"Vzz_1e21_V_per_m2": 3.08, "asymmetry": 0.36, "Vzz_axis": "at 66° to its shortest bond (to S)", "isotope": "63Cu", "quadrupole_coupling_size_MHz": 16.4, "highest_NQR_line_MHz": 8.38}, "Cu2": {"Vzz_1e21_V_per_m2": -1.38, "asymmetry": 0.58, "Vzz_axis": "at 37° to its shortest bond (to S)", "isotope": "63Cu", "quadrupole_coupling_size_MHz": 7.36, "highest_NQR_line_MHz": 3.88}, "Cu3": {"Vzz_1e21_V_per_m2": 6.9, "asymmetry": 0.5, "Vzz_axis": "at 76° to its shortest bond (to S)", "isotope": "63Cu", "quadrupole_coupling_size_MHz": 36.7, "highest_NQR_line_MHz": 19.1}, "C1": {"Vzz_1e21_V_per_m2": -1.54, "asymmetry": 0.3}, "C2": {"Vzz_1e21_V_per_m2": -1.58, "asymmetry": 0.15}, "C3": {"Vzz_1e21_V_per_m2": -1.64, "asymmetry": 0.75}, "S1": {"Vzz_1e21_V_per_m2": 14.8, "asymmetry": 0.88, "isotope": "33S", "quadrupole_coupling_size_MHz": 24.9, "highest_NQR_line_MHz": 13.9}, "S2": {"Vzz_1e21_V_per_m2": -17.2, "asymmetry": 0.67, "isotope": "33S", "quadrupole_coupling_size_MHz": 28.9, "highest_NQR_line_MHz": 15.5}, "S3": {"Vzz_1e21_V_per_m2": 12.5, "asymmetry": 0.35, "isotope": "33S", "quadrupole_coupling_size_MHz": 21.0, "highest_NQR_line_MHz": 10.7}}}, "ground_state": {"method": "r²SCAN", "program": "dft", "energy_above_hull_meV_per_atom": 176, "magnetic_order": "none"}, "notes_on_the_results": {"notes": ["By Löwdin's projections, Cu1's d orbitals hold 9.61 electrons, and dxy + dx²−y² − (dxz + dyz)/2 − dz² is +0.13, with z along the axis of Vzz; Cu2's d orbitals hold 9.64 electrons, and dxy + dx²−y² − (dxz + dyz)/2 − dz² is +0.14, with z along the axis of Vzz; Cu3's d orbitals hold 9.78 electrons, and dxy + dx²−y² − (dxz + dyz)/2 − dz² is −0.03, with z along the axis of Vzz. These counts move charge from anions to cations, so they compare only between sites with like neighbours, and to about 0.03 electron. A positive imbalance makes Vzz more positive, but uneven p orbitals, which aren't counted, often outweigh it.", "At C1, C2, C3, S1, S2 and S3, a coarser mesh of k-points may change the gradient by up to a quarter, or by 0.04 × 10²¹ V/m² where it is small.", "Where the asymmetry is near 1, Vzz's sign and axis say little."]}, "run_times": {"this_property": ["r²SCAN single point with electric field gradients, 2 runs (16 atoms): 31 s (864 k-points) and 32 s (396 k-points) on 16 vCPUs.", "r²SCAN single point (16 atoms, 396 k-points): 38 s on 16 vCPUs (AMD EPYC).", "Together these used 27 vCPU-minutes."]}}